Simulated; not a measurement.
{"material": "amorphous SiO₂/largely crystalline HfO₂ with an oxide layer of 50% Gd and 50% La, at 10.9×10¹⁴ cations/cm²", "family": "thinner and thicker dipole layers between amorphous silica and largely crystalline hafnia", "design": {"dopant": "Gd", "codopant": "La", "share": 50, "cations": 12}, "added_cations_1e14_per_cm2": {"Gd": 5.44, "La": 5.44}, "method": "Learned potentials made this structure. NEP89 quenched the two films, and PET-MAD relaxed them, and then, with every mass set to 25 u, melted the middle of the stack at 5000 K, held it at 3200 K for 4.5 ps, cooled it to 1400 K in 9 ps and then to 100 K, and relaxed it. r²SCAN in VASP at 420 eV (PAW, Γ point, dipole correction) then relaxed it for up to 12 steps, towards 0.12 eV/Å. Atoms tagged 0 stayed where the potentials put them, and those tagged 2 moved as one body. A threshold shift is the vacuum step of a blank, which is the same stack with a layer of HfO₂, less this stack's. The learned potential is poor for open 4f shells, so it melted Y in place of Gd, and only the DFT relaxation tells the two apart. There Gd is trivalent, with its 4f electrons held in the core, so their levels are left out of the gap. Our DFT code has no PAW file of Eu, Gd or Yb with 4f in the core, so VASP calculated these cells. The undoped ones are our DFT code's. The blank's layer has as many cations as this one. What HSE06 adds to the blank is taken from a blank with eight. No cell was tested for whether bonds still join the silica to the hafnia.", "check_against_measurements": "At this dose the method failed its check. With La, Al and Y, mean shifts from the blank were 0.37 V off, where predicting no shift gives 0.29, though the three came out in the measured order. From the stack with no layer, which wasn't the check's zero, they were 0.20 V off. The measured values were interpolated or scaled from other doses, and the other elements and quantities are unchecked at this one. Measured with Gd alone, in other stacks: about −0.35 V from a cap of unknown dose, though +0.11 V without the gate's silicon overlayer (Caraveo-Frescas et al., Applied Physics Letters, 2012). Measured with La alone, in other stacks: −55 mV for each 10¹⁴/cm² (Suarez-Segovia et al., IEEE Electron Device Letters), and −0.35 V from a cap of unknown dose (Sato et al., VLSI Symposium 2008).", "limits": "There is no silicon channel, gate metal or fixed charge, and the layer was put at the interface by hand. The potentials have no explicit long-range electrostatics. PET-MAD's energies favour large dipoles more than r²SCAN's do, so it probably exaggerates differences between layers. The slab's free faces can set its gap. The melt's height is fixed by an assumed volume for each oxide, which the added thickness mostly repeats.", "note": "This is one small glass. Its step scatters from glass to glass by 0.6 to 1.2 V, depending on the layer, so only the mean of many is a prediction. A state's shares are of its weight inside VASP's PAW spheres, and another division would give other shares.", "zero_of_the_shifts": "The blank only adds HfO₂ to HfO₂, which should shift nothing, yet its vacuum step lies 0.41 ± 0.05 V from that of the stack with no layer, for an unknown cause. So the zero of these shifts is unsure by about that much, and those from the blank were mostly more negative than the measured ones.", "threshold_shift_of_all_cells_V": {"mean": -0.717, "standard_error": 0.077, "cells": 127, "mean_from_the_stack_with_no_layer": -0.307}, "r2SCAN": {"vacuum_step_hafnia_less_silica_eV": -1.26, "slab_gap_eV": 3.87, "highest_filled_state_shares": {"O": 0.9, "Si": 0.0, "Hf": 0.0, "La": 0.08, "Gd": 0.01}, "lowest_empty_state_shares": {"O": 0.14, "Si": 0.0, "Hf": 0.85, "La": 0.0, "Gd": 0.0}, "threshold_shift_V": -0.025, "largest_force_left_eV_per_angstrom": 0.528, "dopants": {"Gd": {"effective_coordination_number": 5.49, "oxygen_bond_angstrom": 2.303, "share_of_its_oxygens_on_Si": 0.5, "share_of_its_oxygens_on_Hf": 0.46}, "La": {"effective_coordination_number": 5.64, "oxygen_bond_angstrom": 2.435, "share_of_its_oxygens_on_Si": 0.63, "share_of_its_oxygens_on_Hf": 0.33}}, "Si_O_Si_bridges": 38, "oxygens_on_one_Si": 20, "O_O_bonds": 0}, "structure_from_the_learned_potentials": {"cell_angstrom": [10.5, 10.5, 31.0], "elements": "O O Si Si Si Si O Si O O O Si O O O O O O O O Si Si Si Si O O O O O O O Si O O O O O O Si O Si O O O Si Si Si Si O O Si Si Si O O O Si O O O O O O Si Si Si O O O O O O Hf O O O Hf O Hf O O Hf Hf O Hf O O O O Hf O Hf Hf O O O O O O O O O O O O O O O O Hf O O Hf Hf O Hf O O O O Hf Hf Hf O Hf Hf Hf Hf O O O O O O Hf O O O O Hf Hf O O Hf O O O O O O La Gd Gd La O O O O O O O La O Gd Gd Gd O La O O La O Gd La", "tags": "010000111110011101010010010000100010011011011011111011111011000100110000112111222221222122211122112221212111111212222112121212211211222112112121111111111111111111111111111111", "positions_angstrom": [[1.488, 1.186, 7.01], [3.347, 0.968, 10.357], [5.208, 3.607, 6.354], [2.001, 6.512, 8.575], [0.108, 1.765, 7.704], [2.524, 10.424, 6.784], [8.988, 2.244, 10.897], [3.465, 5.139, 16.77], [0.629, 3.393, 11.787], [8.146, 3.337, 14.716], [3.406, 6.761, 12.151], [10.142, 4.735, 8.004], [2.964, 9.984, 8.303], [7.259, 10.279, 11.057], [4.889, 9.484, 10.115], [1.913, 5.173, 17.325], [0.076, 7.246, 5.21], [5.571, 5.643, 12.739], [6.92, 10.474, 6.223], [9.858, 6.069, 13.984], [5.449, 0.636, 6.556], [6.545, 5.991, 6.496], [4.307, 5.367, 11.761], [3.738, 6.014, 6.219], [5.057, 3.62, 7.97], [6.774, 3.794, 9.909], [7.717, 6.801, 5.74], [5.443, 2.107, 5.877], [2.614, 6.814, 5.386], [1.752, 9.341, 5.852], [2.226, 7.216, 9.955], [5.653, 4.68, 9.034], [9.348, 0.839, 7.195], [1.266, 7.563, 7.579], [9.586, 9.298, 10.608], [9.539, 5.99, 7.184], [3.376, 6.123, 7.804], [0.769, 7.24, 12.126], [8.292, 3.775, 10.486], [9.103, 8.836, 6.325], [6.029, 9.104, 11.182], [0.456, 1.922, 9.263], [10.342, 3.314, 7.224], [4.352, 6.486, 17.059], [7.191, 2.351, 15.584], [9.23, 7.217, 6.14], [2.453, 0.358, 11.629], [9.687, 1.087, 15.732], [4.716, 5.376, 10.151], [9.198, 4.392, 9.286], [0.192, 2.228, 10.823], [4.172, 0.146, 9.182], [2.196, 7.631, 11.492], [5.754, 2.125, 14.947], [8.432, 4.585, 11.871], [1.275, 8.028, 14.606], [0.157, 7.455, 13.634], [7.96, 9.428, 8.42], [2.421, 9.227, 11.629], [7.126, 7.99, 10.484], [6.523, 4.466, 5.928], [3.907, 4.44, 5.791], [3.986, 0.092, 6.037], [8.14, 9.228, 9.998], [1.427, 7.761, 5.962], [8.323, 10.082, 6.993], [10.354, 10.181, 16.275], [3.544, 4.046, 12.136], [5.176, 6.732, 6.029], [1.083, 5.178, 8.615], [6.45, 5.825, 8.146], [5.37, 0.556, 8.176], [7.427, 1.267, 21.544], [1.978, 5.696, 22.125], [7.484, 4.35, 23.967], [5.841, 5.57, 22.198], [6.972, 9.77, 19.014], [9.223, 5.187, 22.126], [7.485, 8.131, 25.346], [0.49, 6.884, 23.765], [3.985, 4.356, 23.977], [5.736, 5.467, 24.25], [3.983, 8.134, 25.352], [0.076, 4.218, 19.25], [5.735, 0.222, 24.259], [0.485, 4.355, 23.976], [9.235, 1.585, 25.739], [8.678, 2.891, 21.002], [2.234, 1.59, 25.746], [3.985, 2.886, 25.37], [5.735, 1.587, 25.737], [0.716, 7.796, 21.752], [7.435, 7.856, 21.876], [4.441, 6.86, 19.627], [2.235, 9.282, 25.783], [2.235, 4.035, 25.79], [9.387, 8.572, 13.528], [2.466, 0.39, 22.089], [9.231, 4.03, 25.788], [0.488, 9.609, 23.967], [3.977, 1.637, 23.783], [7.096, 2.779, 17.164], [2.233, 6.84, 25.73], [4.132, 3.881, 17.585], [7.483, 1.632, 23.781], [7.428, 9.648, 20.895], [1.547, 2.856, 21.469], [0.642, 9.528, 20.566], [5.375, 8.176, 21.921], [7.382, 4.557, 21.261], [9.347, 8.174, 22.171], [3.973, 6.885, 23.766], [0.396, 6.122, 18.283], [0.487, 8.132, 25.351], [5.737, 9.278, 25.778], [2.235, 0.228, 24.264], [7.485, 9.605, 23.96], [1.234, 7.976, 18.151], [2.776, 8.156, 21.502], [3.983, 9.609, 23.967], [0.37, 9.829, 18.538], [0.485, 2.885, 25.371], [3.797, 2.625, 21.636], [9.236, 6.835, 25.718], [0.584, 0.979, 21.409], [9.235, 5.466, 24.25], [2.234, 5.472, 24.255], [4.176, 9.662, 21.372], [5.554, 0.468, 22.164], [5.738, 4.032, 25.789], [3.799, 1.812, 19.886], [2.427, 2.008, 15.814], [5.733, 6.838, 25.717], [0.487, 1.637, 23.784], [7.485, 2.883, 25.367], [3.858, 4.401, 20.893], [9.274, 0.559, 22.176], [9.234, 9.275, 25.776], [0.396, 6.487, 20.301], [0.444, 4.562, 21.249], [9.236, 0.222, 24.26], [6.909, 7.197, 14.888], [7.483, 6.879, 23.763], [4.021, 6.386, 21.491], [10.08, 2.24, 16.82], [4.85, 9.703, 19.474], [2.16, 10.47, 17.857], [7.054, 4.317, 19.284], [3.52, 5.043, 15.163], [2.935, 0.826, 13.069], [8.496, 8.222, 16.182], [9.316, 10.465, 12.434], [9.8, 3.883, 13.51], [1.973, 2.428, 17.925], [0.148, 1.284, 19.427], [6.556, 8.278, 17.726], [0.81, 0.807, 11.479], [7.453, 6.588, 20.387], [6.036, 2.901, 21.423], [9.198, 6.418, 17.422], [10.149, 1.311, 14.162], [2.132, 10.258, 15.223], [3.852, 8.982, 15.956], [3.559, 8.486, 18.025], [8.868, 2.762, 18.653], [6.207, 6.293, 18.506], [8.847, 9.554, 18.328], [7.589, 6.678, 12.767], [5.725, 8.605, 12.638], [8.044, 0.862, 15.666], [4.598, 7.261, 14.578], [7.146, 1.273, 19.41], [5.525, 2.792, 18.86], [3.835, 2.904, 14.087]]}, "structure_after_r2SCAN": {"cell_angstrom": [10.5, 10.5, 31.0], "elements": "O O Si Si Si Si O Si O O O Si O O O O O O O O Si Si Si Si O O O O O O O Si O O O O O O Si O Si O O O Si Si Si Si O O Si Si Si O O O Si O O O O O O Si Si Si O O O O O O Hf O O O Hf O Hf O O Hf Hf O Hf O O O O Hf O Hf Hf O O O O O O O O O O O O O O O O Hf O O Hf Hf O Hf O O O O Hf Hf Hf O Hf Hf Hf Hf O O O O O O Hf O O O O Hf Hf O O Hf O O O O O O La Gd Gd La O O O O O O O La O Gd Gd Gd O La O O La O Gd La", "tags": "010000111110011101010010010000100010011011011011111011111011000100110000112111222221222122211122112221212111111212222112121212211211222112112121111111111111111111111111111111", "positions_angstrom": [[1.488, 1.186, 7.01], [3.348, 1.034, 10.299], [5.208, 3.607, 6.354], [2.001, 6.512, 8.575], [0.108, 1.765, 7.704], [2.524, 10.424, 6.784], [8.983, 2.282, 10.894], [3.378, 5.413, 16.533], [0.632, 3.526, 11.65], [8.127, 3.516, 14.525], [3.429, 6.9, 12.07], [10.142, 4.735, 8.004], [2.964, 9.984, 8.303], [7.248, 10.327, 10.992], [4.873, 9.497, 10.136], [1.832, 5.466, 17.09], [0.076, 7.246, 5.21], [5.529, 5.686, 12.676], [6.92, 10.474, 6.223], [9.915, 6.192, 13.939], [5.449, 0.636, 6.556], [6.545, 5.991, 6.496], [4.265, 5.47, 11.689], [3.738, 6.014, 6.219], [5.057, 3.62, 7.97], [6.758, 3.812, 9.935], [7.717, 6.801, 5.74], [5.443, 2.107, 5.877], [2.614, 6.814, 5.386], [1.752, 9.341, 5.852], [2.233, 7.304, 9.906], [5.653, 4.68, 9.034], [9.348, 0.839, 7.195], [1.266, 7.563, 7.579], [9.591, 9.351, 10.608], [9.539, 5.99, 7.184], [3.376, 6.123, 7.804], [0.762, 7.342, 12.054], [8.288, 3.815, 10.485], [9.103, 8.836, 6.325], [6.048, 9.14, 11.17], [0.447, 1.923, 9.253], [10.342, 3.314, 7.224], [4.276, 6.747, 16.834], [7.163, 2.492, 15.328], [9.23, 7.217, 6.14], [2.455, 0.462, 11.578], [9.686, 1.32, 15.535], [4.71, 5.434, 10.102], [9.177, 4.394, 9.262], [0.191, 2.291, 10.791], [4.172, 0.146, 9.182], [2.188, 7.743, 11.431], [5.773, 2.181, 14.638], [8.474, 4.656, 11.841], [1.304, 8.217, 14.482], [0.162, 7.597, 13.564], [7.96, 9.428, 8.42], [2.428, 9.331, 11.612], [7.134, 8.011, 10.494], [6.523, 4.466, 5.928], [3.907, 4.44, 5.791], [3.986, 0.092, 6.037], [8.154, 9.239, 9.99], [1.427, 7.761, 5.962], [8.323, 10.082, 6.993], [10.336, 10.432, 16.119], [3.418, 4.191, 12.018], [5.176, 6.732, 6.029], [1.083, 5.178, 8.615], [6.45, 5.825, 8.146], [5.37, 0.556, 8.176], [7.418, 1.615, 21.278], [1.97, 6.054, 21.841], [7.48, 4.723, 23.662], [5.85, 5.93, 21.905], [6.948, 10.118, 18.786], [9.204, 5.529, 21.84], [7.48, 8.504, 25.041], [0.485, 7.257, 23.46], [3.98, 4.729, 23.672], [5.73, 5.839, 23.945], [3.978, 8.507, 25.047], [0.057, 4.538, 18.997], [5.73, 0.595, 23.954], [0.48, 4.728, 23.671], [9.23, 1.958, 25.434], [8.654, 3.238, 20.742], [2.229, 1.963, 25.441], [3.98, 3.259, 25.065], [5.73, 1.96, 25.431], [0.721, 8.12, 21.456], [7.429, 8.169, 21.562], [4.578, 7.15, 19.338], [2.23, 9.655, 25.478], [2.23, 4.407, 25.484], [9.364, 8.688, 13.479], [2.448, 0.724, 21.824], [9.226, 4.403, 25.483], [0.483, 9.982, 23.661], [3.972, 2.01, 23.478], [7.01, 2.921, 16.898], [2.228, 7.212, 25.425], [4.048, 4.134, 17.303], [7.478, 2.005, 23.476], [7.421, 9.977, 20.65], [1.532, 3.197, 21.185], [0.641, 9.87, 20.339], [5.376, 8.525, 21.64], [7.359, 4.897, 20.953], [9.346, 8.463, 21.841], [3.968, 7.258, 23.461], [0.32, 6.433, 18.034], [0.482, 8.505, 25.046], [5.732, 9.651, 25.473], [2.23, 0.601, 23.959], [7.48, 9.978, 23.655], [1.174, 8.265, 17.945], [2.797, 8.482, 21.073], [3.978, 9.982, 23.661], [0.347, 10.111, 18.32], [0.48, 3.258, 25.066], [3.757, 2.986, 21.375], [9.231, 7.208, 25.413], [0.572, 1.313, 21.138], [9.23, 5.839, 23.945], [2.23, 5.845, 23.95], [4.169, 10.006, 21.128], [5.558, 0.824, 21.889], [5.733, 4.405, 25.484], [3.736, 2.131, 19.657], [2.332, 2.285, 15.588], [5.728, 7.211, 25.412], [0.482, 2.01, 23.479], [7.48, 3.256, 25.062], [3.837, 4.746, 20.61], [9.267, 0.909, 21.888], [9.229, 9.648, 25.471], [0.378, 6.8, 20.033], [0.432, 4.909, 20.987], [9.231, 0.595, 23.954], [6.853, 7.245, 14.945], [7.478, 7.252, 23.457], [4.047, 6.73, 21.162], [10.043, 2.532, 16.555], [4.852, 10.086, 19.253], [2.118, 10.759, 17.646], [7.04, 4.609, 18.988], [3.438, 5.298, 14.927], [2.996, 0.99, 12.975], [8.425, 8.579, 15.993], [9.222, 10.614, 12.369], [9.931, 3.975, 13.476], [1.963, 2.721, 17.724], [0.108, 1.595, 19.176], [6.48, 8.695, 17.466], [0.816, 0.892, 11.473], [7.448, 6.901, 20.073], [6.017, 3.251, 21.127], [9.074, 6.736, 17.266], [10.197, 1.52, 13.99], [2.093, 10.502, 15.057], [3.824, 9.256, 15.772], [3.573, 8.778, 17.865], [8.813, 3.083, 18.394], [6.328, 6.605, 18.063], [8.824, 9.835, 18.136], [7.576, 6.649, 12.844], [5.802, 8.692, 12.656], [8.06, 1.02, 15.412], [4.533, 7.514, 14.441], [7.139, 1.594, 19.179], [5.466, 3.081, 18.609], [3.845, 3.102, 13.958]]}, "run_times": ["melt and quench of 2 cells with the learned potential PET-MAD, 64 runs (174 atoms): 2,532 to 4,941 s each on 4 vCPUs (AMD EPYC, Intel Xeon).", "r²SCAN relaxation in VASP, 127 runs (174 atoms): 2,236 to 8,205 s each on 16 vCPUs (AMD EPYC, Intel Xeon).", "HSE06 single point in VASP, 4 runs (174 atoms): 1,864 to 2,504 s each on 16 vCPUs (AMD EPYC, Intel Xeon)."]}